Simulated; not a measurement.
{"formula": "NH4CN7", "space_group": "P2_1", "property": "orbital make-up of the electronic states", "method": {"name": "r²SCAN+rVV10, with Löwdin's projections of the states", "program": "our DFT code", "known_error": "In our tests on 61 crystals, our DFT code and VASP agreed within 0.05 eV on a centre and 1 point on a share nine times in ten, but another choice of orbitals often changes a share by 10 to 60% of itself, and typically moves a centre by 0.1 eV, or by 0.3 for an early metal's d and 0.7 for a metal's p."}, "notes": ["Our DFT code projects the states on free atoms' orbitals, made orthogonal by Löwdin's method, and our own script averages over energy, so counts and shares are approximate.", "A shell's centre is the mean energy of the middle 80% of its filled states, over all its element's atoms, and its marks are the means around their 10% and 90% points. Its count includes its share of the bonds, so a formally empty shell has one too.", "Energies are from the valence-band top, and states are counted down to −12 eV. A shell may have gaps between its marks, so its centre is a mean and needn't be a level. Weight in a distant band can pull a mark far out, and the centre too.", "The shares of the highest filled and the lowest empty state are means over any states that are degenerate with them. Those within 0.3 eV can differ, since a flatter band nearby can outweigh that state.", "The rest of the states lies in shells that aren't named, such as most elements' outer s, or in no orbital, as between the atoms.", "The remaining notes are on the crystal's structure and ground state.", "In a crystal of molecules, the gap in r²SCAN+rVV10 was typically 35 to 45% narrower than by G₀W₀ in our tests."], "caution": "Some of these results are doubtful; see the notes after them.", "values": {"filled_shells": {"C 2p": {"electrons_per_atom": 2.0, "centre_eV": -5.84, "lower_mark_eV": -10.6, "upper_mark_eV": -0.7}, "H 1s": {"electrons_per_atom": 0.5, "centre_eV": -7.43, "lower_mark_eV": -8.0, "upper_mark_eV": -6.4}, "N 2p": {"electrons_per_atom": 3.2, "centre_eV": -4.71, "lower_mark_eV": -8.4, "upper_mark_eV": -1.0}}, "shares_within_0.3_eV_of_the_valence_band_top_percent": {"N 2p": 88, "C 2p": 11, "the rest": 1}, "shares_within_0.3_eV_of_the_conduction_band_bottom_percent": {"N 2p": 89, "C 2p": 2, "H 1s": 1, "the rest": 9}, "shares_of_the_highest_filled_state_percent": {"N 2p": 89, "C 2p": 10, "the rest": 1}, "shares_of_the_lowest_empty_state_percent": {"N 2p": 90, "C 2p": 1, "the rest": 9}}, "structure": {"cell": {"a": 3.695, "b": 6.914, "c": 9.856, "beta": 100.37}, "sites": [["C", "2a", 0.0405, 0, 0.2218], ["H", "2a", 0.3569, 0.8019, 0.6493], ["H", "2a", 0.2983, 0.4374, 0.2669], ["H", "2a", 0.3387, 0.047, 0.6404], ["H", "2a", 0.3597, 0.4245, 0.4406], ["N", "2a", 0.0579, 0.8076, 0.2265], ["N", "2a", 0.0579, 0.2644, 0.6561], ["N", "2a", 0.0805, 0.5768, 0.6703], ["N", "2a", 0.1348, 0.1179, 0.1191], ["N", "2a", 0.1407, 0.4228, 0.5953], ["N", "2a", 0.2574, 0.0351, 0.0265], ["N", "2a", 0.3729, 0.9807, 0.9351], ["N", "2a", 0.4892, 0.4269, 0.3549]], "relaxed_in": "r²SCAN+rVV10", "starting_structure": "a measured one from the Crystallography Open Database"}, "ground_state": {"method": "r²SCAN+rVV10", "program": "our DFT code", "energy_above_hull_meV_per_atom": 311, "magnetic_order": "none"}, "notes_on_the_results": {"notes": ["What a shell has below the lowest energy that is counted, as in the 2s bands of N, O and F, is left out, so its count can be short. That limit may run through a band here, so the marks and centres of C 2p may depend on it.", "The remaining notes are on the crystal's structure and ground state.", "Its volume ends 6% smaller than in the measured structure from which it began. The calculation leaves out thermal and zero-point expansion."]}, "run_times": {"this_property": ["Our DFT code, r²SCAN+rVV10 single point with density of states (26 atoms, 84 k-points, 720-point k-mesh for the density of states): 54 s on 16 vCPUs (AMD EPYC)."]}}